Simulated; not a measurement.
{"formula": "Mo2AlC", "space_group": "R3m", "property": "optical response and colour of a metal", "method": {"name": "r²SCAN", "program": "dft", "known_error": "In our tests on 21 metals, its reflectance near 633 nm missed the measured one by 4 percentage points in the median, but by 19 to 28 in copper, TiN and AuAl₂, and in an earlier test by 38 in VN."}, "notes": ["The spectrum is that of independent particles, without local fields or spin–orbit coupling. The free electrons' damping isn't calculated, but taken as 0.1 eV. The transitions between bands are smeared by 0.1 eV, and their lifetimes, which would smooth peaks and dips, are left out.", "A reflectance is a flat surface's at normal incidence, and the colour is that of its mirror reflection in daylight. They and ε are means over polarisations. The film is free-standing and has that mean ε, and the sunlight is AM1.5G. The sphere is far smaller than the wavelength, and a value for a range is a mean over photon energy. The dip is the lowest clear local minimum from 390 to 750 nm, and its place is only rough.", "The lowest plasmon is taken as the first energy at which ε₁ rises through zero with an ε₂ under 2, or under 5 if that zero is sharp. The strongest peak of energy loss can lie far higher. Over 8 eV ε₁ often grazes zero, so the plasmon can be many eV wide, and another zero could have counted. Its energy hasn't been tested against measurement."], "caution": "The crystal's structure or ground state is in some doubt; see the notes after the results.", "structure": {"cell": {"a": 3.004, "c": 20.296}, "sites": [["Mo", "3a", 0, 0, 0], ["Mo", "3a", 0, 0, 0.2145], ["Al", "3a", 0, 0, 0.4394], ["C", "3a", 0, 0, 0.6071]], "relaxed_in": "r²SCAN", "starting_structure": "a calculated one from the Alexandria database"}, "values": {"unscreened_plasma_energy_of_free_electrons_eV": 5.1, "least_unscreened_plasma_energy_over_polarisations_eV": 3.32, "polarisation_of_plasmon_and_onset": "across c", "lowest_plasmon_eV": 22.9, "interband_onset_eV": null, "reflectance_percent": {"450 nm": 44, "550 nm": 46, "633 nm": 55, "650 nm": 56}, "permittivity_at_633_nm": {"ε1": 2.7, "ε2": 16}, "dip_in_reflectance": {"wavelength_nm": 400, "reflectance_percent": 40}, "interband_ε2": {"0.5 eV": 21, "0.75 eV": 15, "1 eV": 23, "1.25 eV": 31, "1.5 eV": 24, "2 eV": 16, "3 eV": 12, "5 eV": 9.8}, "colour_CIELAB": {"L*": 75, "a*": 5, "b*": 5, "C*": 7}, "sunlight_absorbed_by_an_opaque_piece_percent": 45, "daylight_through_a_10_nm_film_percent": 28, "width_of_hyperbolic_range_eV": 0.06, "absorption_of_a_small_sphere_in_water_um2_per_um3": {"400 to 700 nm": 14, "700 to 1350 nm": 4.4}, "mean_interband_ε2_from_800_to_2500_nm": 22}, "ground_state": {"method": "r²SCAN", "program": "dft", "energy_above_hull_meV_per_atom": 77, "magnetic_order": "none"}, "notes_on_the_results": {"notes": ["The free electrons' plasma energy is 5.10 eV (5.8 across c and 3.3 along c). The plasmon is given for light polarised across c, where the crystal conducts best. That polarisation's ε₁ first rises through zero at 2.27 eV, but with an ε₂ of 10 that is too damped to count as a plasmon. The lowest zero that is sharp, or has little loss, is the plasmon at 22.90 eV.", "Up to 8 eV, the mean ε₂ of the transitions between bands has local peaks of 31 at 1.2 eV, 18 at 2.5 eV, 18 at 3.8 eV and 18 at 6.0 eV. For light polarised across c, the ε₂ of the transitions between bands is already over 1 at 0.3 eV, the lowest energy that is looked at, so no onset is given. A clear window, in which it stays under 1 just above the plasmon, is looked for only where the plasmon lies under 5 eV.", "At 633 nm, by axis, ε is −6.0 + 15i across c and 20 + 20i along c. Depending on the polarisation, it reflects 58% across c and 50% along c, a contrast of 9 points by the unrounded values.", "Between 0.5 and 5 eV, a small sphere of it in water absorbs with its most prominent peak at 4.92 eV, where its cross-section for each volume is 46 μm² per μm³ and ε is −0.70 + 9.2i for the polarisation that absorbs most. The sphere's plasmon needs ε₁ near −3.5 and a small ε₂.", "From 0.74 eV to 0.80 eV the crystal is hyperbolic: ε₁ is negative for one polarisation and positive for another, and in both larger in size than ε₂. The loss matters least at 0.78 eV, where ε is −28 + 25i across c and 15 + 13i along c. Its lower end is set by the positive ε₁, and just beyond it ε is 12 + 12i along c. Its upper end is set by the negative ε₁, and just beyond it ε is −23 + 25i across c.", "The remaining notes are on the crystal's structure and ground state.", "Another structure of this formula, one built by analogy with a form of Mo₂GaC, in space group P6_3/mmc, lies 12 meV per atom below the crystal."]}, "run_times": {"this_property": ["r²SCAN single point with independent-particle optics (4 atoms, 1,372 k-points, 28 empty bands): 7.1 min on 4 vCPUs (AMD EPYC)."]}}